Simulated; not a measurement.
{"formula": "Hf2Ti3C4", "space_group": "C2/m", "property": "orbital make-up of the electronic states", "method": {"name": "r²SCAN, with Löwdin's projections of the states", "program": "our DFT code", "known_error": "In our tests on 61 crystals, our DFT code and VASP agreed within 0.05 eV on a centre and 1 point on a share nine times in ten, but another choice of orbitals often changes a share by 10 to 60% of itself, and typically moves a centre by 0.1 eV, or by 0.3 for an early metal's d and 0.7 for a metal's p."}, "notes": ["Our DFT code projects the states on free atoms' orbitals, made orthogonal by Löwdin's method, and our own script averages over energy, so counts and shares are approximate.", "A shell's centre is the mean energy of the middle 80% of its filled states, over all its element's atoms, and its marks are the means around their 10% and 90% points. Its count includes its share of the bonds, so a formally empty shell has one too.", "Energies are from the Fermi level, and states are counted down to −17 eV. A shell may have gaps between its marks, so its centre is a mean and needn't be a level. Weight in a distant band can pull a mark far out, and the centre too.", "Densities of states are of both spins, and are converged to about 5%, except beside narrow peaks and in dips. Those at the Fermi level are averaged over about 0.1 eV, so beside a steep edge they take in its tail.", "The rest of the states lies in shells that aren't named, such as most elements' outer s, or in no orbital, as between the atoms. Most metals' empty p shells aren't projected on, so their neighbours' counts and shares take in part of that weight.", "These states are calculated without spin–orbit coupling, which would split Hf 5d."], "values": {"filled_shells": {"Hf 5d": {"electrons_per_atom": 2.9, "centre_eV": null, "lower_mark_eV": null, "upper_mark_eV": -0.8}, "Ti 3d": {"electrons_per_atom": 2.7, "centre_eV": -2.79, "lower_mark_eV": null, "upper_mark_eV": -0.7}, "C 2p": {"electrons_per_atom": 3.4, "centre_eV": -3.23, "lower_mark_eV": -5.0, "upper_mark_eV": -1.8}}, "states_at_the_fermi_level_per_eV_per_atom": 0.25, "mean_states_per_eV_per_atom_in_ranges_from_the_fermi_level": {"−1.5 to 0 eV": 0.32, "−0.3 to 0 eV": 0.26, "0 to 0.3 eV": 0.26, "0 to 1.5 eV": 0.34}, "shares_at_the_fermi_level_percent": {"Ti 3d": 53, "Hf 5d": 32, "C 2p": 12, "the rest": 3}, "states_at_the_fermi_level_per_eV_per_atom_of_its_element": {"Hf 5d": 0.36, "Ti 3d": 0.41, "C 2p": 0.066}}, "structure": {"cell": {"a": 10.311, "b": 3.152, "c": 7.702, "beta": 118.15}, "sites": [["Hf", "4i", 0.3988, 0, 0.6108], ["Ti", "2a", 0, 0, 0], ["Ti", "4i", 0.2109, 0, 0.8214], ["C", "4i", 0.2008, 0, 0.2955], ["C", "4i", 0.3953, 0, 0.096]], "relaxed_in": "r²SCAN", "starting_structure": "a calculated one from the Alexandria database"}, "ground_state": {"method": "r²SCAN", "program": "our DFT code", "energy_above_hull_meV_per_atom": 51, "magnetic_order": "none"}, "notes_on_the_results": {"notes": ["Part of Hf 5d lies far down, among the s bands, which pull its lower mark down to −9.3 eV, and can pull its centre too, which comes out at −3.29 eV, so neither is given as a value.", "Part of Ti 3d lies far down, among the s bands, which pull its lower mark down to −7.5 eV, so that isn't given as a value.", "Within 1.5 eV of the Fermi level the density of states, per eV and atom and averaged over about 0.1 eV, is highest (0.75) at −1.00 eV. It stays above half of that from −1.23 to −0.88 eV. Within 1.5 eV of the Fermi level it is lowest (0.16) at −0.65 eV."]}, "run_times": {"this_property": ["Our DFT code, r²SCAN single point with density of states (9 atoms, 12×12×12 k-mesh, 23×23×23 k-mesh for the density of states): 1.9 min on 16 vCPUs (AMD EPYC)."]}}